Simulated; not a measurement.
{"formula": "LiCu2BP2O8(OH)2", "space_group": "C2/c", "property": "band gap", "method": {"name": "HSE06, without phonons or spin–orbit coupling", "program": "dft", "known_error": "In our tests on nine magnetic oxides of copper, HSE06's gap was always wider than the measured one, by 1.4 eV on average."}, "notes": ["The least direct gap is taken within one spin.", "Excitations within a partly filled d shell can absorb light far below this gap.", "Coordinates of k are in the reciprocal axes of the conventional cell.", "The remaining notes are on the crystal's structure and ground state.", "A real form can lie above another if it is made at high pressure or temperature. DFT can also misrank two forms, as r²SCAN puts rutile above anatase, and hcp Co above bcc.", "r²SCAN can choose the wrong magnetic order, or give one to a crystal that really has none."], "values": {"band_gap_eV": 4.2, "gap_type": "between opposite spins", "valence_top_at": "zone-boundary point k = (0.5, 0.5, 0)", "conduction_bottom_at": "zone-boundary point k = (0.5, 0.5, 0)", "least_direct_gap_eV": 4.26, "least_direct_gap_at": "Γ", "sizes_of_the_largest_moments_within_atomic_spheres_μB": {"Cu": 0.79}}, "structure": {"cell": {"a": 15.19, "b": 4.764, "c": 9.623, "beta": 91.19}, "sites": [["Li", "4c", 0.25, 0.25, 0], ["Cu", "8f", 0.149, 0.2069, 0.7303], ["H", "8f", 0.0719, 0.1419, 0.0798], ["B", "4e", 0, 0.2217, 0.25], ["P", "8f", 0.1433, 0.3212, 0.4127], ["O", "8f", 0.0527, 0.4027, 0.3426], ["O", "8f", 0.0543, 0.0404, 0.1621], ["O", "8f", 0.1464, 0.4303, 0.5618], ["O", "8f", 0.156, 0.0021, 0.4066], ["O", "8f", 0.2136, 0.4866, 0.3321]], "relaxed_in": "r²SCAN", "starting_structure": "a measured one from the Crystallography Open Database"}, "ground_state": {"method": "r²SCAN", "program": "dft", "energy_above_hull_meV_per_atom": 8, "band_gap_eV": 1.47, "magnetic_order": "ferromagnetic"}, "notes_on_the_results": {"notes": ["The valence top is in the majority spin, and the conduction bottom in the other.", "The remaining notes are on the crystal's structure and ground state.", "The crystal lies 8 meV per atom above another structure of this formula, a measured one (COD 7021321) in space group P2_12_12_1."]}, "run_times": {"this_property": ["HSE06 single point with band energies (36 atoms, 30 k-points, bands at 5 k-points, spin-polarised): 2.4 min on 16 vCPUs (Intel Xeon)."]}}